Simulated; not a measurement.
{"material": "amorphous SiO₂/largely crystalline HfO₂ with an oxide layer of 75% Ta and 25% Al", "family": "dipole layers between amorphous silica and largely crystalline hafnia", "design": {"dopant": "Al", "codopant": "Ta", "share": 75}, "added_cations_1e14_per_cm2": {"Al": 1.81, "Ta": 5.44}, "method": "Learned potentials made this structure. NEP89 quenched the two films, and PET-MAD relaxed them, and then, with every mass set to 25 u, melted the middle of the stack at 5000 K, held it at 3200 K for 4.5 ps, cooled it to 1400 K in 9 ps and then to 100 K, and relaxed it. r²SCAN at 500 eV (PAW, Γ point, dipole correction) then relaxed it for up to 12 steps, towards 0.12 eV/Å. Atoms tagged 0 stayed where the potentials put them, and those tagged 2 moved as one body. The undoped stacks' and crystalline oxides' values were calculated beforehand in the DFT code, with the same PAW files. A threshold shift is the vacuum step of a blank, which is the same stack with a layer of HfO₂, less this stack's.", "check_against_measurements": "This method missed its check: for six elements, differences between mean shifts were 0.32 V off, where 0.25 was allowed and predicting no change gives 0.44. That supports a large change's direction, and not its size. The other quantities are unchecked. Measured with Al alone, in other stacks: +40 mV for each 10¹⁴/cm² (Suarez-Segovia et al., IEEE Electron Device Letters), and +0.12 V for 0.56 nm of its oxide (Zheng et al., IEEE Transactions on Electron Devices, 2022).", "limits": "There is no silicon channel, gate metal or fixed charge, and the layer was put at the interface by hand. The potentials have no explicit long-range electrostatics. PET-MAD's energies favour large dipoles more than r²SCAN's do, so it probably exaggerates differences between layers. The slab's free faces can set its gap. The melt's height is fixed by an assumed volume for each oxide, which the added thickness mostly repeats.", "note": "This is one small glass. Its step scatters from glass to glass by 0.6 to 1.2 V, depending on the layer, so only the mean of many is a prediction. A state's shares are as the DFT code divides it among the atoms, and another division would give other shares.", "zero_of_the_shifts": "The blank only adds HfO₂ to HfO₂, which should shift nothing, yet its vacuum step lies 0.26 ± 0.05 V from that of the stack with no layer, for an unknown cause. So the zero of these shifts is unsure by about that much, and those from the blank were mostly more negative than the measured ones.", "threshold_shift_of_all_cells_V": {"mean": 0.017, "standard_error": 0.079, "cells": 126, "mean_from_the_stack_with_no_layer": 0.278}, "r2SCAN": {"vacuum_step_hafnia_less_silica_eV": -1.093, "slab_gap_eV": 3.953, "highest_filled_state_shares": {"Si": 0.03, "O": 0.96, "Hf": 0.0, "Ta": 0.01, "Al": 0.0}, "lowest_empty_state_shares": {"Si": 0.0, "O": 0.38, "Hf": 0.26, "Ta": 0.36, "Al": 0.0}, "threshold_shift_V": 0.697, "largest_force_left_eV_per_angstrom": 0.099, "dopants": {"Al": {"effective_coordination_number": 3.92, "oxygen_bond_angstrom": 1.76, "share_of_its_oxygens_on_Si": 0.38, "share_of_its_oxygens_on_Hf": 0.5}, "Ta": {"effective_coordination_number": 4.78, "oxygen_bond_angstrom": 1.914, "share_of_its_oxygens_on_Si": 0.23, "share_of_its_oxygens_on_Hf": 0.73}}, "Si_O_Si_bridges": 40, "oxygens_on_one_Si": 16, "O_O_bonds": 0}, "structure_from_the_learned_potentials": {"cell_angstrom": [10.5, 10.5, 30.0], "elements": "Si O O Si Si Si Si O O Si Si O Si O O O O O O Si O O Si O O O O Si O Si O Si O O O O O O Si O O O Si O Si O Si Si O Si O Si Si O O Si O O O O O O O Si O Si O O O O O O O O O O Hf O O O O O O Hf Hf O Hf Hf Hf Hf O Hf O O Hf Hf Hf O O O O O O Hf Hf O O O O O O O Hf O O Hf O O O O O Hf O Hf O O O O O O O Hf O Hf O Hf Hf O O O Hf O Hf Hf O Ta O O O O O O O O O O Al Ta Ta O Al O Ta O Ta O O Ta O O", "tags": "11100111110010101000110110011010100010101011100001110010100110110111010111121121121111111211121121112122112111212211122121112212122112112111221111111111111111111111111111", "positions_angstrom": [[4.909, 2.574, 10.882], [3.176, 5.501, 9.738], [1.288, 1.77, 13.023], [3.596, 3.694, 6.412], [5.059, 10.08, 8.232], [7.63, 3.63, 14.76], [1.139, 8.235, 11.778], [7.942, 4.233, 13.257], [1.968, 2.915, 15.571], [2.006, 0.308, 12.884], [6.963, 6.134, 8.0], [6.933, 4.547, 8.29], [9.586, 9.721, 10.593], [4.485, 0.013, 5.022], [4.785, 1.19, 15.901], [4.47, 0.942, 7.536], [3.23, 0.369, 13.925], [0.477, 1.61, 7.679], [4.698, 9.013, 7.084], [1.615, 8.083, 6.871], [2.301, 4.983, 12.144], [10.281, 5.928, 9.216], [4.222, 6.594, 6.365], [7.964, 3.598, 10.56], [8.424, 6.163, 10.978], [10.227, 4.294, 7.021], [6.672, 10.283, 8.399], [4.137, 10.23, 11.142], [2.538, 7.59, 11.317], [5.058, 1.201, 6.019], [0.195, 6.902, 11.905], [3.952, 9.093, 5.621], [9.827, 0.315, 9.452], [4.401, 7.62, 5.084], [2.312, 8.982, 5.662], [0.42, 6.954, 6.799], [1.243, 9.308, 13.026], [8.428, 6.353, 7.297], [3.0, 3.976, 9.223], [5.656, 6.439, 7.108], [9.189, 10.116, 12.1], [4.059, 3.789, 7.96], [1.518, 1.839, 16.694], [3.403, 2.916, 10.374], [7.213, 3.243, 9.192], [4.502, 2.638, 5.568], [7.608, 0.792, 7.5], [0.862, 3.185, 7.496], [8.03, 2.126, 8.371], [7.6, 7.475, 10.576], [9.047, 10.132, 15.084], [9.997, 5.861, 10.843], [9.959, 5.845, 7.538], [2.048, 3.235, 6.396], [8.479, 8.688, 10.034], [10.395, 0.1, 7.933], [6.674, 7.034, 9.329], [1.39, 3.783, 8.923], [3.802, 5.15, 5.764], [4.39, 9.701, 9.639], [4.656, 9.229, 12.297], [8.996, 0.065, 7.071], [10.138, 4.415, 11.636], [3.073, 6.063, 11.241], [0.916, 9.347, 7.672], [8.741, 3.592, 11.963], [5.822, 2.554, 9.567], [2.587, 0.128, 11.354], [6.688, 1.162, 6.184], [0.517, 8.988, 10.526], [2.917, 7.122, 7.28], [6.948, 7.912, 11.996], [3.679, 10.078, 20.889], [1.481, 0.887, 20.661], [6.493, 8.191, 20.796], [6.767, 0.226, 24.978], [5.062, 10.303, 14.299], [6.754, 0.407, 13.399], [8.696, 6.002, 23.338], [1.321, 3.583, 20.394], [3.656, 3.847, 14.122], [9.961, 3.962, 22.597], [2.848, 2.055, 17.681], [6.793, 10.093, 20.219], [4.085, 3.154, 16.05], [2.488, 9.805, 18.37], [3.127, 1.009, 19.43], [6.872, 3.407, 19.028], [0.219, 2.308, 21.615], [5.294, 5.803, 23.848], [9.189, 7.557, 21.158], [5.646, 2.386, 21.938], [10.05, 5.975, 17.341], [3.607, 9.394, 23.806], [5.433, 6.23, 20.331], [10.359, 5.897, 22.072], [7.633, 7.581, 22.632], [3.904, 2.3, 20.792], [1.753, 7.138, 18.592], [4.282, 7.286, 18.875], [6.679, 4.804, 24.822], [5.99, 3.411, 14.862], [0.399, 7.503, 23.102], [5.527, 9.845, 23.788], [0.004, 3.979, 18.841], [6.982, 7.286, 16.286], [7.44, 2.669, 22.888], [6.287, 6.089, 22.149], [9.318, 7.533, 15.235], [6.036, 4.156, 20.642], [2.018, 2.466, 22.723], [3.684, 7.373, 21.479], [2.771, 0.537, 22.55], [6.092, 7.873, 23.958], [9.566, 2.351, 19.919], [10.223, 7.486, 19.203], [6.702, 1.732, 20.205], [6.412, 0.258, 22.171], [4.652, 4.089, 22.825], [8.87, 10.192, 20.361], [3.54, 6.534, 24.35], [2.888, 4.018, 21.698], [1.504, 7.917, 16.079], [2.918, 8.432, 19.865], [8.575, 9.26, 23.249], [9.919, 0.794, 22.693], [1.386, 0.378, 16.097], [8.931, 2.39, 24.927], [7.565, 10.057, 18.202], [1.867, 5.628, 22.315], [4.487, 1.28, 23.374], [8.192, 8.906, 16.455], [6.526, 10.036, 15.969], [8.209, 0.918, 23.809], [4.04, 5.046, 16.811], [10.209, 9.311, 21.997], [8.333, 4.045, 24.023], [10.376, 5.675, 20.032], [7.83, 1.874, 17.734], [5.151, 0.191, 18.757], [2.49, 7.661, 23.106], [1.485, 9.592, 22.854], [9.309, 0.754, 18.632], [1.718, 3.699, 13.535], [5.83, 5.882, 13.943], [7.785, 5.987, 17.332], [4.99, 8.367, 14.587], [3.674, 5.026, 19.934], [5.428, 3.616, 11.951], [10.205, 9.448, 17.804], [8.423, 7.575, 18.298], [4.962, 1.08, 11.474], [0.202, 2.141, 17.639], [8.011, 4.696, 15.918], [9.111, 2.115, 12.402], [5.5, 2.804, 17.662], [5.248, 4.309, 13.485], [8.545, 0.686, 13.599], [5.459, 7.43, 13.017], [4.567, 6.32, 11.785], [1.359, 9.428, 17.016], [6.35, 5.582, 18.538], [0.27, 6.574, 15.684], [1.66, 4.58, 17.884], [3.079, 5.709, 18.256], [0.945, 8.539, 20.472], [8.344, 2.203, 14.894], [6.156, 0.888, 17.301], [0.708, 5.162, 14.545], [8.536, 4.41, 18.569]]}, "structure_after_r2SCAN": {"cell_angstrom": [10.5, 10.5, 30.0], "elements": "Si O O Si Si Si Si O O Si Si O Si O O O O O O Si O O Si O O O O Si O Si O Si O O O O O O Si O O O Si O Si O Si Si O Si O Si Si O O Si O O O O O O O Si O Si O O O O O O O O O O Hf O O O O O O Hf Hf O Hf Hf Hf Hf O Hf O O Hf Hf Hf O O O O O O Hf Hf O O O O O O O Hf O O Hf O O O O O Hf O Hf O O O O O O O Hf O Hf O Hf Hf O O O Hf O Hf Hf O Ta O O O O O O O O O O Al Ta Ta O Al O Ta O Ta O O Ta O O", "tags": "11100111110010101000110110011010100010101011100001110010100110110111010111121121121111111211121121112122112111212211122121112212122112112111221111111111111111111111111111", "positions_angstrom": [[4.947, 2.498, 10.865], [3.16, 5.427, 9.819], [1.428, 1.534, 13.154], [3.596, 3.694, 6.412], [5.059, 10.08, 8.232], [7.96, 3.413, 14.735], [1.219, 8.089, 11.831], [8.18, 4.017, 13.226], [2.314, 2.578, 15.62], [2.165, 0.085, 12.986], [6.963, 6.134, 8.0], [6.933, 4.547, 8.29], [9.756, 9.569, 10.558], [4.485, 0.013, 5.022], [5.121, 0.921, 15.885], [4.47, 0.942, 7.536], [3.438, 0.146, 13.972], [0.477, 1.61, 7.679], [4.698, 9.013, 7.084], [1.615, 8.083, 6.871], [2.468, 4.794, 12.28], [10.326, 5.912, 9.181], [4.222, 6.594, 6.365], [7.98, 3.488, 10.564], [8.467, 6.03, 10.919], [10.227, 4.294, 7.021], [6.672, 10.283, 8.399], [4.271, 10.119, 11.169], [2.646, 7.421, 11.544], [5.058, 1.201, 6.019], [0.243, 6.772, 11.868], [3.952, 9.093, 5.621], [9.916, 0.236, 9.483], [4.401, 7.62, 5.084], [2.312, 8.982, 5.662], [0.42, 6.954, 6.799], [1.334, 9.132, 13.109], [8.428, 6.353, 7.297], [3.005, 3.924, 9.236], [5.656, 6.439, 7.108], [9.343, 9.877, 12.082], [4.059, 3.789, 7.96], [1.865, 1.469, 16.71], [3.427, 2.843, 10.376], [7.21, 3.235, 9.186], [4.502, 2.638, 5.568], [7.608, 0.792, 7.5], [0.862, 3.185, 7.496], [8.03, 2.126, 8.371], [7.718, 7.391, 10.538], [9.212, 9.852, 15.045], [10.044, 5.744, 10.791], [9.959, 5.845, 7.538], [2.048, 3.235, 6.396], [8.676, 8.529, 9.962], [10.395, 0.1, 7.933], [6.709, 7.032, 9.334], [1.39, 3.783, 8.923], [3.802, 5.15, 5.764], [4.423, 9.647, 9.636], [4.888, 9.114, 12.274], [8.996, 0.065, 7.071], [10.23, 4.268, 11.481], [3.168, 5.902, 11.353], [0.916, 9.347, 7.672], [8.896, 3.391, 11.873], [5.813, 2.538, 9.525], [2.717, -0.057, 11.452], [6.688, 1.162, 6.184], [0.713, 8.878, 10.539], [2.917, 7.122, 7.28], [7.121, 7.839, 11.977], [3.982, 9.682, 20.889], [1.778, 0.492, 20.656], [6.806, 7.782, 20.8], [7.071, -0.19, 24.983], [5.282, 10.054, 14.281], [6.966, 0.266, 13.426], [9.001, 5.586, 23.342], [1.63, 3.174, 20.403], [3.965, 3.629, 14.202], [10.265, 3.546, 22.601], [3.197, 1.669, 17.691], [7.094, 9.69, 20.214], [4.427, 2.856, 16.081], [2.782, 9.424, 18.379], [3.437, 0.623, 19.433], [7.242, 3.014, 19.047], [0.517, 1.895, 21.619], [5.598, 5.386, 23.852], [9.491, 7.138, 21.168], [5.957, 1.984, 21.934], [10.388, 5.685, 17.396], [3.911, 8.977, 23.81], [5.751, 5.823, 20.338], [10.665, 5.48, 22.081], [7.937, 7.164, 22.636], [4.214, 1.895, 20.803], [2.072, 6.751, 18.618], [4.604, 6.899, 18.902], [6.983, 4.387, 24.826], [6.319, 3.214, 14.887], [0.703, 7.087, 23.106], [5.831, 9.428, 23.792], [0.331, 3.594, 18.852], [7.227, 6.952, 16.327], [7.745, 2.252, 22.893], [6.585, 5.679, 22.156], [9.595, 7.229, 15.274], [6.382, 3.746, 20.656], [2.323, 2.049, 22.727], [3.974, 6.985, 21.483], [3.075, 0.121, 22.555], [6.396, 7.457, 23.962], [9.847, 1.974, 19.924], [10.527, 7.097, 19.212], [7.022, 1.314, 20.199], [6.716, -0.158, 22.175], [4.957, 3.673, 22.829], [9.175, 9.776, 20.35], [3.844, 6.118, 24.354], [3.192, 3.601, 21.712], [1.817, 7.549, 16.097], [3.222, 8.044, 19.865], [8.879, 8.843, 23.254], [10.223, 0.378, 22.698], [1.711, 0.017, 16.096], [9.236, 1.973, 24.932], [7.857, 9.687, 18.195], [2.172, 5.212, 22.32], [4.791, 0.864, 23.379], [8.433, 8.581, 16.42], [6.747, 9.678, 15.97], [8.513, 0.502, 23.813], [4.38, 4.735, 16.838], [10.516, 8.894, 22.012], [8.637, 3.629, 24.027], [10.7, 5.281, 20.041], [8.153, 1.485, 17.713], [5.438, -0.191, 18.756], [2.794, 7.245, 23.11], [1.79, 9.176, 22.858], [9.621, 0.367, 18.634], [2.034, 3.421, 13.642], [6.156, 5.7, 13.859], [8.078, 5.667, 17.354], [5.144, 8.116, 14.55], [3.994, 4.622, 19.95], [5.508, 3.494, 11.955], [10.514, 9.092, 17.796], [8.72, 7.227, 18.311], [5.046, 1.006, 11.455], [0.551, 1.746, 17.67], [8.417, 4.462, 15.878], [9.247, 1.895, 12.277], [5.837, 2.459, 17.693], [5.544, 4.113, 13.526], [8.77, 0.478, 13.57], [5.654, 7.228, 12.97], [4.706, 6.156, 11.776], [1.658, 9.07, 17.015], [6.675, 5.185, 18.562], [0.539, 6.25, 15.713], [1.986, 4.188, 17.9], [3.394, 5.335, 18.282], [1.247, 8.152, 20.474], [8.701, 1.997, 14.859], [6.45, 0.531, 17.314], [0.944, 4.79, 14.624], [8.874, 4.037, 18.528]]}, "run_times": ["melt and quench of 2 cells with the learned potential PET-MAD, 64 runs (170 atoms): 2,696 to 5,265 s each on 4 vCPUs (AMD EPYC, Intel Xeon).", "r²SCAN relaxation, 128 runs (170 atoms): 122 to 1,030 s each on 16 vCPUs (AMD EPYC, Intel Xeon).", "HSE06 single point, 4 runs (170 atoms): 577 to 1,175 s each on 16 vCPUs (Intel Xeon)."]}